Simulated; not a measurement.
{"material": "amorphous SiO₂/largely crystalline HfO₂ with an oxide layer of 50% Ca and 50% Na", "family": "dipole layers between amorphous silica and largely crystalline hafnia", "design": {"dopant": "Na", "codopant": "Ca", "share": 50}, "added_cations_1e14_per_cm2": {"Ca": 3.63, "Na": 3.63}, "method": "Learned potentials made this structure. NEP89 quenched the two films, and PET-MAD relaxed them, and then, with every mass set to 25 u, melted the middle of the stack at 5000 K, held it at 3200 K for 4.5 ps, cooled it to 1400 K in 9 ps and then to 100 K, and relaxed it. r²SCAN at 500 eV (PAW, Γ point, dipole correction) then relaxed it for up to 12 steps, towards 0.12 eV/Å. Atoms tagged 0 stayed where the potentials put them, and those tagged 2 moved as one body. The undoped stacks' and crystalline oxides' values were calculated beforehand in the DFT code, with the same PAW files. A threshold shift is the vacuum step of a blank, which is the same stack with a layer of HfO₂, less this stack's.", "check_against_measurements": "This method missed its check: for six elements, differences between mean shifts were 0.32 V off, where 0.25 was allowed and predicting no change gives 0.44. That supports a large change's direction, and not its size. The other quantities are unchecked. No measured shift was compared for Ca. No measured shift was compared for Na.", "limits": "There is no silicon channel, gate metal or fixed charge, and the layer was put at the interface by hand. The potentials have no explicit long-range electrostatics. PET-MAD's energies favour large dipoles more than r²SCAN's do, so it probably exaggerates differences between layers. The slab's free faces can set its gap. The melt's height is fixed by an assumed volume for each oxide, which the added thickness mostly repeats.", "note": "This is one small glass. Its step scatters from glass to glass by 0.6 to 1.2 V, depending on the layer, so only the mean of many is a prediction. A state's shares are as the DFT code divides it among the atoms, and another division would give other shares.", "zero_of_the_shifts": "The blank only adds HfO₂ to HfO₂, which should shift nothing, yet its vacuum step lies 0.26 ± 0.05 V from that of the stack with no layer, for an unknown cause. So the zero of these shifts is unsure by about that much, and those from the blank were mostly more negative than the measured ones.", "threshold_shift_of_all_cells_V": {"mean": -1.185, "standard_error": 0.087, "cells": 128, "mean_from_the_stack_with_no_layer": -0.92}, "r2SCAN": {"vacuum_step_hafnia_less_silica_eV": -0.52, "slab_gap_eV": 4.292, "highest_filled_state_shares": {"O": 0.96, "Si": 0.0, "Hf": 0.03, "Na": 0.0, "Ca": 0.01}, "lowest_empty_state_shares": {"O": 0.43, "Si": 0.03, "Hf": 0.52, "Na": 0.01, "Ca": 0.01}, "threshold_shift_V": -1.16, "largest_force_left_eV_per_angstrom": 0.362, "dopants": {"Ca": {"effective_coordination_number": 5.77, "oxygen_bond_angstrom": 2.387, "share_of_its_oxygens_on_Si": 0.56, "share_of_its_oxygens_on_Hf": 0.5}, "Na": {"effective_coordination_number": 4.31, "oxygen_bond_angstrom": 2.409, "share_of_its_oxygens_on_Si": 0.93, "share_of_its_oxygens_on_Hf": 0.4}}, "Si_O_Si_bridges": 41, "oxygens_on_one_Si": 14, "O_O_bonds": 0}, "structure_from_the_learned_potentials": {"cell_angstrom": [10.5, 10.5, 28.0], "elements": "O O Si O O Si O Si Si O O O Si O O O O O O O O O O Si O O O O O Si Si O Si Si O O O O Si O O O O Si Si O Si Si Si O O Si Si O Si O O O Si O O O Si O Si O O Si O O O Si O O Hf O O O Hf O Hf O O O O O O Hf O O Hf O O O O O Hf O Hf O Hf O Hf O Hf Hf O Hf Hf Hf O Hf O O Hf O O Hf O Hf O Hf O O O O O O O O Hf Hf O Hf O O O O Hf O Hf O O O O Na Na Na Ca O O O O Ca O Ca Na Ca", "tags": "10111001000001111011110001100110010111100010001010000010110100100001101012122121121112211211112112221122221222212121212211221221111211122221121211111111111111", "positions_angstrom": [[6.859, 7.448, 11.361], [4.267, 9.809, 8.752], [4.313, 2.484, 14.16], [10.252, 3.051, 13.365], [3.675, 2.115, 12.645], [1.011, 0.326, 6.705], [6.202, 9.382, 6.832], [7.877, 0.279, 11.994], [4.406, 6.244, 7.174], [1.91, 1.123, 5.604], [3.037, 5.492, 7.564], [6.726, 3.792, 5.144], [10.164, 8.204, 6.592], [1.124, 6.444, 9.958], [9.275, 0.674, 12.72], [3.009, 10.038, 12.932], [2.619, 7.568, 13.662], [7.624, 4.59, 7.562], [2.203, 8.93, 10.287], [6.952, 10.148, 13.067], [4.89, 1.096, 14.712], [3.106, 0.842, 10.418], [8.337, 10.475, 7.822], [10.288, 6.881, 9.134], [7.386, 8.302, 8.871], [1.996, 3.975, 9.324], [8.299, 9.682, 10.864], [5.408, 3.419, 7.426], [9.9, 5.67, 8.128], [2.792, 0.87, 12.035], [3.461, 8.896, 14.086], [10.489, 1.35, 7.41], [3.357, 1.663, 6.13], [1.938, 5.115, 10.507], [8.288, 2.269, 6.491], [0.949, 4.456, 11.597], [3.371, 5.471, 11.076], [3.046, 3.058, 15.071], [7.872, 8.166, 10.408], [9.252, 4.658, 5.64], [2.946, 2.609, 7.411], [0.332, 9.541, 5.979], [5.032, 8.656, 14.146], [2.288, 4.052, 7.74], [7.985, 3.82, 6.172], [8.599, 2.178, 9.126], [7.879, 2.854, 10.4], [4.647, 9.438, 7.211], [2.75, 10.066, 9.365], [0.233, 6.815, 5.957], [1.908, 10.267, 7.929], [6.268, 4.406, 8.415], [8.918, 1.454, 7.729], [4.84, 5.424, 5.808], [10.006, 4.303, 12.312], [10.433, 8.205, 8.206], [7.238, 6.02, 14.969], [6.552, 3.742, 9.868], [7.622, 9.087, 7.486], [9.294, 7.288, 10.361], [4.16, 0.255, 6.358], [5.475, 5.844, 8.382], [0.093, 1.473, 13.213], [4.175, 7.852, 6.964], [10.364, 5.351, 6.596], [8.543, 8.26, 6.433], [1.026, 4.237, 6.738], [2.914, 4.043, 16.44], [5.316, 3.75, 14.022], [4.233, 2.712, 5.214], [7.28, 1.658, 11.305], [5.255, 3.833, 5.829], [4.331, 4.88, 16.534], [6.323, 0.655, 22.796], [6.156, 2.338, 18.744], [6.326, 4.155, 22.805], [1.072, 0.653, 22.796], [4.801, 7.874, 18.925], [2.367, 9.396, 22.427], [2.844, 5.598, 18.588], [6.363, 4.368, 15.734], [9.093, 2.403, 21.036], [10.417, 2.376, 16.957], [0.45, 0.797, 14.595], [6.072, 2.611, 16.776], [8.764, 7.655, 22.848], [6.371, 5.902, 20.844], [6.242, 10.102, 15.008], [5.093, 4.028, 19.246], [6.368, 9.405, 20.838], [8.027, 6.981, 16.686], [10.41, 0.7, 19.189], [2.302, 0.037, 18.165], [7.538, 0.639, 18.228], [6.372, 2.412, 20.842], [9.92, 6.295, 16.8], [0.95, 5.994, 18.494], [1.12, 5.899, 20.844], [2.37, 2.399, 22.43], [6.324, 7.656, 22.797], [0.616, 9.398, 18.569], [7.803, 8.143, 18.243], [7.619, 9.402, 22.422], [3.84, 9.398, 21.036], [10.206, 0.653, 21.322], [7.62, 2.401, 22.426], [9.672, 5.544, 13.213], [7.62, 5.902, 22.429], [2.368, 5.897, 22.431], [10.205, 7.652, 21.323], [3.513, 7.649, 22.854], [6.546, 9.544, 18.707], [3.518, 4.148, 22.856], [2.612, 2.931, 17.594], [4.954, 7.65, 21.326], [2.006, 7.915, 17.739], [3.842, 5.9, 21.043], [8.424, 2.099, 16.96], [1.071, 7.649, 22.799], [10.209, 4.152, 21.326], [5.483, 9.554, 16.893], [3.582, 9.164, 17.614], [8.764, 0.65, 22.847], [9.091, 9.403, 21.03], [7.842, 8.572, 15.346], [3.512, 0.644, 22.849], [1.122, 2.409, 20.843], [7.987, 0.668, 15.466], [6.569, 5.722, 17.396], [7.948, 3.133, 18.556], [4.788, 5.789, 18.445], [4.959, 4.152, 21.33], [5.089, 0.567, 19.213], [0.981, 2.403, 18.644], [1.684, 5.095, 16.24], [3.844, 2.402, 21.042], [1.118, 9.4, 20.84], [8.768, 4.15, 22.85], [4.954, 0.65, 21.324], [10.444, 7.613, 19.246], [9.504, 9.847, 15.036], [1.075, 4.152, 22.804], [8.196, 3.582, 15.632], [9.092, 5.902, 21.04], [10.388, 9.341, 16.691], [4.692, 7.37, 10.395], [2.171, 1.047, 15.984], [4.171, 5.841, 13.279], [8.076, 7.224, 13.347], [10.187, 8.438, 13.81], [0.215, 4.189, 19.1], [8.862, 3.822, 11.215], [1.228, 1.267, 12.086], [1.09, 8.063, 12.006], [2.948, 9.286, 15.612], [1.183, 7.492, 15.554], [4.31, 3.222, 10.745], [10.189, 4.392, 15.388]]}, "structure_after_r2SCAN": {"cell_angstrom": [10.5, 10.5, 28.0], "elements": "O O Si O O Si O Si Si O O O Si O O O O O O O O O O Si O O O O O Si Si O Si Si O O O O Si O O O O Si Si O Si Si Si O O Si Si O Si O O O Si O O O Si O Si O O Si O O O Si O O Hf O O O Hf O Hf O O O O O O Hf O O Hf O O O O O Hf O Hf O Hf O Hf O Hf Hf O Hf Hf Hf O Hf O O Hf O O Hf O Hf O Hf O O O O O O O O Hf Hf O Hf O O O O Hf O Hf O O O O Na Na Na Ca O O O O Ca O Ca Na Ca", "tags": "10111001000001111011110001100110010111100010001010000010110100100001101012122121121112211211112112221122221222212121212211221221111211122221121211111111111111", "positions_angstrom": [[6.774, 7.368, 11.296], [4.267, 9.809, 8.752], [3.966, 2.458, 14.081], [10.015, 3.027, 13.396], [3.39, 2.126, 12.532], [1.011, 0.326, 6.705], [6.202, 9.382, 6.832], [7.59, 0.279, 11.942], [4.406, 6.244, 7.174], [1.91, 1.123, 5.604], [3.037, 5.492, 7.564], [6.726, 3.792, 5.144], [10.164, 8.204, 6.592], [1.054, 6.398, 10.013], [8.915, 0.699, 12.79], [2.576, 10.065, 12.857], [2.079, 7.646, 13.634], [7.624, 4.59, 7.562], [2.238, 8.771, 10.22], [6.613, 10.162, 13.007], [4.495, 1.016, 14.549], [2.842, 0.777, 10.371], [8.337, 10.475, 7.822], [10.288, 6.881, 9.134], [7.386, 8.302, 8.871], [1.92, 3.99, 9.308], [8.128, 9.683, 10.878], [5.408, 3.419, 7.426], [9.9, 5.67, 8.128], [2.475, 0.912, 11.942], [2.955, 8.948, 14.045], [10.489, 1.35, 7.41], [3.357, 1.663, 6.13], [1.873, 5.059, 10.536], [8.288, 2.269, 6.491], [0.89, 4.392, 11.653], [3.258, 5.443, 11.196], [2.621, 3.054, 14.811], [7.808, 8.149, 10.403], [9.252, 4.658, 5.64], [2.946, 2.609, 7.411], [0.332, 9.541, 5.979], [4.524, 8.618, 14.006], [2.288, 4.052, 7.74], [7.985, 3.82, 6.172], [8.599, 2.178, 9.126], [7.828, 2.828, 10.365], [4.647, 9.438, 7.211], [2.726, 9.99, 9.345], [0.233, 6.815, 5.957], [1.908, 10.267, 7.929], [6.268, 4.406, 8.415], [8.918, 1.454, 7.729], [4.84, 5.424, 5.808], [9.919, 4.258, 12.3], [10.433, 8.205, 8.206], [7.242, 5.658, 15.004], [6.55, 3.778, 9.873], [7.622, 9.087, 7.486], [9.286, 7.358, 10.35], [4.16, 0.255, 6.358], [5.475, 5.844, 8.382], [-0.196, 1.446, 13.203], [4.175, 7.852, 6.964], [10.364, 5.351, 6.596], [8.543, 8.26, 6.433], [1.026, 4.237, 6.738], [2.286, 4.149, 16.071], [4.986, 3.713, 13.914], [4.233, 2.712, 5.214], [7.091, 1.662, 11.213], [5.255, 3.833, 5.829], [3.666, 5.058, 16.219], [5.417, 0.717, 22.532], [5.237, 2.408, 18.426], [5.42, 4.216, 22.542], [0.166, 0.715, 22.532], [4.108, 7.971, 18.753], [1.461, 9.457, 22.163], [2.017, 5.808, 18.11], [5.882, 4.26, 15.76], [8.187, 2.465, 20.773], [9.822, 2.455, 16.772], [0.083, 0.674, 14.561], [4.823, 2.683, 16.549], [7.858, 7.717, 22.584], [5.465, 5.963, 20.58], [5.739, 9.986, 14.894], [4.214, 4.145, 18.981], [5.462, 9.466, 20.575], [7.504, 7.0, 16.58], [9.478, 0.801, 18.852], [1.443, 0.421, 18.004], [6.678, 0.792, 18.294], [5.466, 2.473, 20.578], [9.4, 6.256, 16.769], [0.118, 6.002, 18.446], [0.214, 5.961, 20.58], [1.464, 2.46, 22.166], [5.418, 7.718, 22.533], [-0.126, 9.472, 18.346], [7.244, 8.284, 18.063], [6.713, 9.463, 22.158], [2.934, 9.459, 20.773], [9.3, 0.714, 21.058], [6.714, 2.463, 22.162], [9.497, 5.52, 13.129], [6.714, 5.964, 22.165], [1.462, 5.958, 22.168], [9.299, 7.714, 21.059], [2.607, 7.711, 22.59], [5.874, 9.519, 18.542], [2.612, 4.209, 22.592], [1.888, 3.157, 17.3], [4.048, 7.711, 21.062], [1.438, 8.302, 17.778], [2.936, 5.961, 20.779], [7.92, 1.894, 17.012], [0.165, 7.71, 22.535], [9.302, 4.214, 21.063], [4.897, 9.56, 16.744], [2.954, 9.55, 17.615], [7.858, 0.711, 22.583], [8.185, 9.465, 20.767], [7.312, 8.406, 15.115], [2.606, 0.706, 22.586], [0.216, 2.47, 20.579], [7.464, 0.445, 15.609], [5.844, 5.935, 17.15], [6.939, 3.339, 18.024], [4.007, 5.909, 18.131], [4.053, 4.213, 21.066], [4.116, 0.51, 18.866], [0.407, 2.357, 18.405], [1.125, 5.098, 15.473], [2.938, 2.463, 20.779], [0.212, 9.462, 20.576], [7.861, 4.212, 22.586], [4.047, 0.711, 21.06], [9.655, 7.705, 19.025], [8.986, 9.804, 14.794], [0.169, 4.213, 22.54], [7.468, 3.089, 15.476], [8.186, 5.964, 20.776], [9.759, 9.216, 16.464], [4.399, 7.496, 10.957], [1.745, 1.217, 15.808], [2.733, 5.409, 13.549], [7.8, 6.988, 13.289], [9.684, 8.396, 13.611], [-0.546, 4.178, 18.896], [8.82, 3.769, 11.187], [0.882, 1.278, 12.014], [0.76, 8.191, 11.891], [2.464, 9.435, 15.542], [0.704, 7.457, 15.495], [4.793, 3.767, 11.547], [9.343, 4.391, 15.281]]}, "run_times": ["melt and quench of 2 cells with the learned potential PET-MAD, 64 runs (158 atoms): 2,185 to 5,118 s each on 4 vCPUs (AMD EPYC, Intel Xeon).", "r²SCAN relaxation, 128 runs (158 atoms): 114 to 1,376 s each on 16 vCPUs (AMD EPYC, Intel Xeon).", "HSE06 single point, 4 runs (158 atoms): 381 to 628 s each on 16 vCPUs (AMD EPYC)."]}